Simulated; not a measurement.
{"formula": "CsScMo2O8", "space_group": "P-3m1", "property": "point defect", "of": {"defect": "Nb on Mo's site"}, "method": {"name": "r²SCAN supercell at one k-point, searched from several starting structures in PBEsol, corrected for its size, and set against HSE06's band edges", "program": "VASP 6.6.1, with our DFT code for the band edges and the permittivity, and pydefect 0.10.1 for the correction", "known_error": "Twenty-four acceptors' levels were 0.26 eV from measured ones on average, and mostly too deep; formation energies were 0.5 eV off for Schottky and Frenkel pairs, nearly all in halides, and a like calculation of neutral oxygen vacancies was 0.8 eV off."}, "notes": ["Charges from +3 to −1 were calculated, in a supercell of 48 atoms whose images lie 10.0 Å apart. There, at one mean-value k-point, away from Γ, VASP relaxed 23 defect structures with PBEsol, and then, with r²SCAN, the best at each charge that the defect held. A relaxation stops, often at its first step in the second functional, once it is predicted to gain under 4 meV more in the first or 8 meV in the second, and that gain is counted. One that runs out of steps may have up to 50 meV left. The size correction (after Kumagai and Oba) uses a static permittivity of 5.5 to 8.4 by axis.", "This Nb has no valence electron left to give once the defect's charge is −1, so at +1 the further holes are on the host's atoms. Only the nearest neighbours are listed, so longer bonds may be left out.", "The remaining notes are on the crystal's structure and ground state.", "In a wide-gap oxide of Ti, V, Nb, Ta, Mo or W, the gap in r²SCAN is typically 0 to 15% below the measured edge of absorption, by our tests."], "caution": "Some of these results are doubtful; see the notes after them.", "structure": {"cell": {"a": 5.837, "c": 8.083}, "sites": [["Cs", "1a", 0, 0, 0], ["Sc", "1b", 0, 0, 0.5], ["Mo", "2d", "1/3", "2/3", 0.2777], ["O", "2d", "1/3", "2/3", 0.0646], ["O", "6i", 0.1662, 0.8338, 0.3464]], "relaxed_in": "r²SCAN", "starting_structure": "a calculated one from the Materials Cloud three-dimensional crystals database, as copied in the data set Massive Atomic Diversity"}, "values": {"stable_charges": null, "transition_levels": null}, "ground_state": {"method": "r²SCAN", "program": "our DFT code", "energy_above_hull_meV_per_atom": 0, "magnetic_order": "none"}, "notes_on_the_results": {"notes": ["The band edges are HSE06's, by our DFT code, 5.2 eV apart. Aligned by the mean electrostatic potential, HSE06's valence-band top lies 0.69 eV below r²SCAN's, and its conduction-band bottom 0.39 eV above r²SCAN's, whose gap is 4.13 eV with the supercell's settings. Unless it is said below, a deep level stays put while those edges move, so its depth changes by that edge's shift.", "The defect's levels aren't settled, since at a charge of +3 and +2 the whole cell rearranged. Started from the same rearrangement, the perfect supercell gains nothing that matters in PBEsol, so the rearrangement is the defect's own, and reaches too far for this cell.", "The study goes on without counting those runs of the defect, so none of the numbers below is settled. As the Fermi level rises through the gap, the defect's charge goes from +1 to −1. (+1/−1) lies 1.70 eV above the valence-band top and 3.50 eV below the conduction-band bottom. It takes more than one electron at once (negative U), and there the charge 0 lies 0.11 eV higher. A missing state could only deepen the acceptor level.", "At a charge of −1, it has 4 O at 1.80 to 1.88 Å, where Mo had 4 O at 1.72 to 1.78 Å. At a charge of +1, it has 4 O at 1.83 to 2.07 Å, where Mo had 4 O at 1.72 to 1.78 Å, and lies 1.2 Å off the site, and one O atom has moved 1.6 Å off its site, and two O have formed a bond of 1.49 Å.", "Formation energy, not settled: 2.34 eV with the Fermi level in mid-gap (1.53 eV at the valence-band top and −0.26 eV at the conduction-band bottom), under the conditions of growth that favour the defect most, with chemical potentials, counted from the elements at 0 K, of −7.60 eV for Nb and −5.57 eV for Mo, in equilibrium with O₂ gas at 1000 K and 1 bar, solid Cs₂MoO₄ from the Materials Project, solid ScNbO₄ from the Materials Project and solid CsNbMoO₆ from our own calculations. Where the energy is below zero, the defect would form until it had moved the Fermi level.", "At a charge of 0 the defect can capture an electron from the conduction-band bottom, which frees 3.61 eV. Its luminescence isn't settled, since its levels aren't, so these numbers are only for information. The atoms then move, by 5.0 amu^½ Å in mass-weighted distance, and give 1.21 eV to phonons, so the emission peaks at 2.41 eV. Of that relaxation, 0.43 eV is the correction for the cell's size, mostly for the ions' polarisation beyond it. The motion and its forces are only those within the cell. By the forces that set off that motion, the phonons' mean energy is 75 meV, and so the Huang–Rhys factor is 16. That makes the band 0.71 eV wide at half its height in the cold, and 0.75 eV at 300 K. The two states' parabolas cross 1.2 eV up, which is the classical barrier to capture without light. Any error in HSE06's gap passes into these energies. This capture is at the level (0/−1), 1.59 eV above the valence-band top and 3.61 eV below the conduction-band bottom. That isn't among the levels above, since the state at a charge of 0 misses being stable by 0.11 eV where it comes nearest. In that state, with one unpaired electron and 72% of the atoms' spin on one O, it has 4 O at 1.83 to 1.97 Å, where Mo had 4 O at 1.72 to 1.78 Å.", "At a charge of +3, +2 and +1 at least one starting structure didn't settle, or rearranged the whole cell, and is left out. Where Nb has a partly filled d or f shell, its levels are less sure, since r²SCAN misplaces such a shell.", "These further numbers aren't settled. States at a charge of +3 and +2 aren't counted, since the whole cell rearranged. If they are counted, then by r²SCAN's own states, at +3, +2, +1, 0 and −1, (+2/+1) lies 1.19 eV above the valence-band top, and the uncounted state at a charge of +3 misses being stable by 0.62 eV."]}, "run_times": {"this_property": ["Our DFT code, r²SCAN single point (12 atoms, 48 k-points): 6 s on 4 vCPUs (AMD EPYC).", "Our DFT code, HSE06 single point (12 atoms, 36 k-points): 18 s on 16 vCPUs (AMD EPYC).", "Our DFT code, r²SCAN single point with band energies (12 atoms, 100 k-points, bands at 4 k-points): 7 s on 4 vCPUs (AMD EPYC).", "Our DFT code, r²SCAN DFPT Γ-point phonons, permittivity and Born charges with their ground state (12 atoms, 48 k-points, further k-points of its own for the field's response): 25 s on 16 vCPUs (AMD EPYC).", "pydefect, finite-size charge corrections, 29 runs: 2 to 3 s each on 4 vCPUs (AMD EPYC), summing to 74 s.", "Its runs, timed or not, include those on the perfect crystal, and any on an element, but not those behind its hull of competing phases."]}}